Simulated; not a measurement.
{"material": "amorphous Ge₃₄Sb₃₁Te₃₅", "nominal_atomic_percent": {"Ge": 34.0, "Sb": 31.0, "Te": 35.0}, "how_its_cells_were_made": "A learned potential (a NEP) cooled 6 melts of about 100 atoms (starting temperature 1200 K) at 0.7 K/ps, under 0.3 GPa, and another, PET-MAD, annealed them. VASP, in r²SCAN+rVV10 without spin, then relaxed each glass's atoms and volume at 0 K. The melts were cooled under a load, which was chosen to bring six trial glasses near their measured densities. So fast a quench leaves more disorder than a real glass has, and the composition may really crystallise or unmix.", "cell": "Number 1 of 6. One cell's values scatter about the glass's.", "atoms_in_the_cell": {"Ge": 33, "Sb": 30, "Te": 34}, "structure": {"method": "A learned potential's quench, last relaxed in r²SCAN+rVV10 by our DFT code.", "cubic_cell_side_angstrom": 14.432, "positions_angstrom": {"Ge": [[9.33, 1.71, 8.91], [3.59, 2.37, 8.59], [4.02, 10.77, 8.63], [2.35, 13.37, 13.74], [3.13, 12.92, 9.5], [4.07, 13.21, 3.64], [4.75, 3.59, 13.68], [0.78, 13.07, 1.55], [4.06, 13.21, 11.78], [1.31, 7.85, 1.33], [13.22, 11.42, 1.39], [0.68, 12.9, 9.72], [11.11, 2.38, 12.47], [6.99, 0.92, 3.9], [9.43, 8.99, 1.2], [7.33, 12.64, 8.74], [3.59, 0.08, 7.73], [14.33, 7.32, 13.35], [1.41, 2.91, 9.66], [9.63, 3.06, 5.42], [0.06, 9.69, 12.56], [0.33, 10.44, 10.23], [0.97, 1.99, 11.95], [4.43, 10.18, 6.23], [12.19, 0.08, 3.66], [5.87, 0.52, 11.65], [4.05, 4.6, 11.34], [5.85, 13.83, 7.07], [13.88, 5.72, 11.54], [9.61, 6.91, 4.16], [5.64, 12.18, 5.22], [10.47, 6.51, 12.74], [2.9, 5.29, 3.34]], "Sb": [[13.08, 5.84, 4.0], [1.58, 12.47, 4.15], [8.79, 9.41, 3.73], [6.69, 6.69, 12.89], [13.79, 14.21, 7.63], [8.34, 8.15, 7.67], [10.97, 7.6, 6.38], [11.26, 1.89, 1.84], [1.63, 5.53, 9.93], [11.77, 7.67, 0.48], [7.68, 5.35, 7.76], [1.62, 0.4, 5.93], [4.59, 8.79, 13.2], [8.35, 10.89, 13.99], [7.41, 13.2, 1.13], [10.88, 5.55, 2.2], [9.59, 12.04, 7.39], [3.83, 6.54, 7.47], [6.44, 10.25, 9.61], [1.34, 3.43, 5.64], [6.07, 9.53, 1.2], [7.93, 12.82, 4.0], [1.44, 6.6, 5.75], [4.1, 3.83, 6.43], [5.94, 7.98, 5.82], [2.02, 9.6, 4.98], [5.87, 11.22, 12.21], [12.81, 9.49, 8.67], [13.86, 2.75, 7.92], [11.33, 10.17, 4.9]], "Te": [[11.7, 6.57, 10.43], [8.45, 2.52, 2.45], [7.64, 7.02, 1.31], [2.39, 6.36, 13.64], [3.59, 7.99, 2.9], [10.97, 12.43, 2.22], [2.01, 10.51, 14.09], [11.01, 11.52, 9.76], [14.29, 1.05, 2.12], [4.67, 12.35, 1.2], [6.61, 1.66, 13.88], [0.04, 13.93, 12.16], [12.34, 10.93, 13.41], [14.1, 6.5, 7.92], [10.25, 4.21, 7.88], [12.29, 3.18, 4.71], [4.97, 4.54, 1.72], [5.73, 2.68, 10.09], [11.7, 1.34, 10.16], [10.45, 0.25, 6.81], [4.44, 1.3, 3.17], [13.49, 3.54, 13.12], [8.75, 8.29, 11.87], [5.49, 6.53, 10.23], [7.76, 5.11, 4.83], [2.61, 1.98, 14.01], [7.0, 1.66, 6.44], [10.79, 0.25, 13.99], [8.18, 13.88, 10.9], [14.34, 10.99, 6.81], [2.53, 9.08, 9.94], [9.16, 4.18, 12.75], [13.39, 9.17, 2.97], [0.53, 5.21, 1.93]]}}, "density": {"method": "The volume that VASP's r²SCAN+rVV10 gave after the learned potential's quench.", "known_error": "It was about 4% under the measured density in 32 chalcogenide glasses and films.", "g_per_cm3": 5.74}, "thermal_conductivity": {"method": "Calculated by the harmonic theory of Allen and Feldman, in r²SCAN+rVV10 without spin, by our plane-wave PAW DFT code. That relaxed the cell's atoms again at its volume, to 0.003 eV/Å, and found its force constants by perturbation theory, at 300 eV and Γ. They were interpolated to 4×4×4 wavevectors. The long-ranged forces of the Born charges are left out in this cell, where the filled and empty levels at that k-point, which may be a defect's, lie within 0.5 eV, and the levels there are smeared by 0.05 eV. A mode's diffusivity sums its couplings to the others by the heat flux, and we gave that sum's delta function a Gaussian's standard deviation of 0.33 meV, which is four spacings of the lower half of the modes. The modes have Bose–Einstein statistics, and the structure is frozen at every temperature. Anharmonicity, the long free paths of sound waves, any electrons' heat and a film's interfaces are left out.", "known_error": "It usually reads low, and it failed its check on changes. For about 35 chalcogenide glasses and films at room temperature, it gave a median of about 0.75 of the measured value, and 0.6 to 1.15 for eight in ten. Most bulk selenides read about 0.7, as did Ge₂Sb₂Te₅, the best-measured film, while one laboratory's films and two Te-rich glasses mostly read high. It followed the changes among bulk Ge–Ga–Se glasses, but among like tellurides it did worse than assuming none. Other temperatures are unchecked, and many such glasses soften or crystallise below 600 K.", "at_300_k_w_per_m_k": 0.172, "along_x_y_and_z_at_300_k_w_per_m_k": [0.162, 0.187, 0.167], "by_temperature_w_per_m_k": {"100 K": 0.161, "150 K": 0.168, "200 K": 0.17, "250 K": 0.172, "300 K": 0.172, "400 K": 0.173, "500 K": 0.173, "600 K": 0.173}}, "run_times": ["r²SCAN+rVV10 relaxation, perturbation theory and Allen–Feldman sums in our DFT code (97 atoms): 925 s on 16 vCPUs (AMD EPYC)."]}